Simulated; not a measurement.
{"formula": "Al2SeS2", "space_group": "C2/m", "property": "lattice thermal conductivity", "of": {"temperature_K": 300}, "method": {"name": "the phonons' Boltzmann equation with three-phonon, four-phonon and isotope scattering, and wave-like tunnelling between branches, on forces from r²SCAN+rVV10", "program": "The DFT code, phono3py 4.13 and FourPhonon 1.3, with our own scripts for the force constants", "known_error": "In our test of r²SCAN+rVV10 near 300 K on 14 crystals of layers or chains, and none of molecules, it was typically a factor of 1.4 from the measured value, and mostly too high."}, "notes": ["Se and S are ordered here on sites with like surroundings, over which a real sample may mix them at random. The conductivity is the ordered model's. Scattering by disorder is left out, so the disordered alloy's may be several times lower, above all where it mixes unlike masses.", "The conductivity is a mean over directions, for the perfect lattice as it is at 0 K, whether or not that survives to this temperature.", "The force constants were fitted to the forces in 142 randomly displaced supercells, with Born charges found by perturbation theory with r²SCAN.", "Across weak bonds the value is the least sure: in three layered crystals, other random supercells moved it by 11 to 24%, and the ratio of the best direction to the worst by up to 37%.", "The strongest bonds set the cubic forces' share, which says little of a loosely held atom.", "The carriers' medians are weighted by the heat that each mode carries, and that of the free path needn't be the product of the other two. These medians follow whichever modes still carry the heat, so more scattering can raise them.", "The carriers' speed along a direction is only its part that way, and the figures that name no direction are of the mean.", "Branches are counted from the lowest at each wavevector.", "The phonons' mesh has 918 wavevectors, and a listed mode's share of the heat is that of all its equivalent wavevectors together. The modes nearest Γ also stand for the longer waves that the mesh misses, so their shares, and those of the lowest frequencies, depend on the mesh. The four-phonon rates are sampled at random, so the lifetime and share of a mode that is scattered mostly that way can be far off.", "Tunnelling between branches is in the conductivity, and is left out of the shares of the heat and of the medians.", "An element's sites are numbered in the order in which the structure lists them.", "Wavevectors q are in the reciprocal axes of the conventional cell.", "The remaining notes are on the crystal's structure and ground state.", "The gap in r²SCAN+rVV10 is typically 20 to 30% too narrow, by our tests."], "caution": "Some of these results are doubtful; see the notes after them.", "values": {"conductivity_W_per_m_K": 4.4, "conductivity_by_axis_W_per_m_K": {"a": 0.5, "b": 9.0, "c": 3.8}, "isotopically_pure_conductivity_W_per_m_K": 4.5, "conductivity_in_100_nm_grains_W_per_m_K": 3.5, "conductivity_by_axis_within_one_100_nm_grain_W_per_m_K": {"a": 0.37, "b": 7.5, "c": 2.8}, "frequency_below_which_heat_is_carried_in_100_nm_grains_cm-1": {"50%": 93, "90%": 198}, "percent_of_heat_by_the_lowest_three_branches_in_100_nm_grains": 36, "lattice_thermal_diffusivity_mm2_per_s": 2.6, "isochoric_heat_capacity_MJ_per_m3_K": 1.69, "heat_carriers": {"median_free_path_nm": 13, "median_speed_km_per_s": 2.6, "median_lifetime_ps": 4.3, "percent_of_heat_capacity_that_carries_half_the_heat": 4.0}, "heat_carriers_along_the_best_direction": {"median_speed_km_per_s": 2.5, "median_lifetime_ps": 4.0, "percent_of_heat_capacity_that_carries_half_the_heat": 3.7}, "heat_carriers_along_the_worst_direction": {"median_speed_km_per_s": 1.4, "median_lifetime_ps": 12, "percent_of_heat_capacity_that_carries_half_the_heat": 0.09}, "frequency_below_which_heat_is_carried_cm-1": {"50%": 83, "90%": 190}, "percent_of_heat_by_frequency_cm-1": {"0 to 50": 29, "50 to 100": 34, "100 to 150": 21, "150 to 200": 8, "200 to 250": 2, "250 to 300": 1, "over 300": 5}, "percent_of_heat_by_branch": {"1": 13, "2": 18, "3": 13, "4": 7, "5": 10, "6": 11, "7 to 30": 27}, "modes_that_carry_the_most_heat": [{"branch": 2, "at": "q = (0, 1/17, 0)", "equivalent_wavevectors": 2, "frequency_cm-1": 18, "speed_km_per_s": 3.4, "lifetime_ps": 120, "percent_of_heat": 2.7}, {"branch": 2, "at": "q = (0, 0, 1/9)", "equivalent_wavevectors": 2, "frequency_cm-1": 20, "speed_km_per_s": 3.1, "lifetime_ps": 86, "percent_of_heat": 1.9}, {"branch": 3, "at": "q = (0, 0, 1/9)", "equivalent_wavevectors": 2, "frequency_cm-1": 39, "speed_km_per_s": 5.8, "lifetime_ps": 24, "percent_of_heat": 1.9}, {"branch": 1, "at": "q = (0, 1/17, 0)", "equivalent_wavevectors": 2, "frequency_cm-1": 13, "speed_km_per_s": 2.6, "lifetime_ps": 83, "percent_of_heat": 1.1}, {"branch": 2, "at": "q = (1/3, 0, −1/9)", "equivalent_wavevectors": 2, "frequency_cm-1": 23, "speed_km_per_s": 2.9, "lifetime_ps": 66, "percent_of_heat": 1.0}, {"branch": 3, "at": "q = (1/3, 0, −1/9)", "equivalent_wavevectors": 2, "frequency_cm-1": 39, "speed_km_per_s": 5.8, "lifetime_ps": 16, "percent_of_heat": 1.0}, {"branch": 1, "at": "q = (0, 1/17, 1/9)", "equivalent_wavevectors": 4, "frequency_cm-1": 17, "speed_km_per_s": 2.6, "lifetime_ps": 35, "percent_of_heat": 0.9}, {"branch": 2, "at": "q = (1/3, 0, 0)", "equivalent_wavevectors": 2, "frequency_cm-1": 11, "speed_km_per_s": 1.9, "lifetime_ps": 110, "percent_of_heat": 0.8}], "heat_capacity_weighted_anharmonic_linewidth_percent_of_frequency": 2.2, "cubic_forces_at_classical_thermal_displacements_percent_of_harmonic": 17, "four_phonon_percent_of_heat_carrying_phonons_scattering": 17, "tunnelling_percent_of_conductivity": 4}, "structure": {"cell": {"a": 19.707, "b": 3.573, "c": 6.043, "beta": 93.11}, "sites": [["Al", "4i", 0.1159, 0, 0.4247], ["Al", "4i", 0.3455, 0, 0.9915], ["Se", "4i", 0.2195, 0, 0.2323], ["S", "4i", 0.1094, 0, 0.7897], ["S", "4i", 0.4362, 0, 0.7384]], "relaxed_in": "r²SCAN+rVV10", "starting_structure": "a calculated one from the Alexandria database"}, "ground_state": {"method": "r²SCAN+rVV10", "program": "dft", "energy_above_hull_meV_per_atom": 50, "magnetic_order": "none"}, "notes_on_the_results": {"notes": ["The conductivity would be 43% higher without four-phonon scattering, and 12% lower in the relaxation-time approximation. The rise without four-phonon scattering is more than those collisions' share suggests, partly since it rests on modes with little other scattering, which are sampled coarsely.", "Our own correction for the longest sound waves, which phono3py's mesh samples poorly, gives 7% of the conductivity.", "The grains' walls are taken to scatter every phonon. The conductivity in grains includes 0.19 W/(m K) of tunnelling, which was calculated again with the walls' scattering added to the modes' widths. The values by axis within one grain include tunnelling.", "Tunnelling isn't calculated again for the mean values without four-phonon scattering and with one isotope of each element, but is held at 0.19 W/(m K).", "By the fitted force constants, the lowest optical mode at Γ is 49 cm⁻¹, moving the atoms mostly along c, with 44% of its kinetic energy on S (27% on S2 and 17% on S1), 40% on Al (25% on Al2 and 15% on Al1) and 16% on Se; and the lowest mode of the waves that double the cell, at the zone-boundary point q = (1, 0, 0), is 6 cm⁻¹, moving the atoms mostly along c, with 39% of its kinetic energy on Se, 33% on S (17% on S1 and 16% on S2) and 28% on Al (14% on Al1 and 14% on Al2). Under 40 cm⁻¹ the fit can be off by tens of cm⁻¹, and can hide a weak instability. A mode can be low because its atoms are heavy, so these shares needn't show which atom is held most loosely.", "In its harmonic spectrum, by frozen waves, a mode at Γ or on the zone's boundary is too soft, beside the calculation's noise, to be sure of its frequency or that it's real.", "The remaining notes are on the crystal's structure and ground state.", "Another structure of this formula, one from OQMD in space group I4_1md, lies 30 meV per atom below the crystal."]}, "run_times": {"this_property": ["Drawing of randomly displaced supercells: 2 s on 4 vCPUs (AMD EPYC).", "r²SCAN+rVV10 single point, 146 runs: from 4 s (30 atoms, 12 k-points) to 29 s (30 atoms, 36 k-points) on 16 vCPUs, summing to 22 min.", "r²SCAN DFPT permittivity and Born charges with their ground state (10 atoms, 80 k-points, further k-points of its own for the field's response): 26 s on 16 vCPUs (Intel Xeon).", "phono3py and FourPhonon, phonon Boltzmann transport with three-phonon scattering and randomly sampled four-phonon processes, after a fit of force constants to given forces (10 atoms, 918 three-phonon q-points): 5.7 min on 16 vCPUs (AMD EPYC).", "Together these used 7.6 vCPU-hours."]}}